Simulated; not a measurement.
{"formula": "Na3CeSc2S6", "space_group": "C2/m", "property": "electric field gradients and quadrupole couplings", "method": {"name": "r²SCAN", "program": "dft", "known_error": "In our tests on 74 crystals, none a known magnet or with a U, 83 quadrupole couplings lay typically 10% from the measured ones, but small ones can be far off, and in four salts with nearly degenerate d orbitals Fe's Mössbauer splittings were mostly 1.6 to 3 times too large."}, "notes": ["The gradients are for atoms at rest. Vzz is the tensor's principal value of largest size. A coupling is the size of eQVzz/h, for the isotope's tabulated quadrupole moment Q (Stone, IAEA, INDC(NDS)-0833, 2021). A site's number counts its element's sites in the structure's order.", "Spin–orbit coupling is left out, which can move the gradients at and beside Ce. In our tests it moved some heavy elements' by next to nothing, and Bi's in Bi₂Se₃ by over half.", "The gradients are those of the magnetic state, whose order, uneven filling of the orbitals or slight distortion can give a site a gradient or an asymmetry that the structure's symmetry forbids. Where it makes a site's atoms differ, the largest is given. An NQR line leaves out the hyperfine field of that order, which would split it.", "The remaining notes are on the crystal's structure and ground state.", "r²SCAN leaves the 4f electron of trivalent Ce at the Fermi level, which can make an insulator a metal. A partly filled 4f shell has several states in r²SCAN, and a calculation can end in one that is up to 0.1 eV per atom above the lowest.", "Beside the open 4f shell of trivalent Ce, Eu or Yb, the gap in r²SCAN usually opens at the 4f levels, and was 4 to 8 times too narrow in our tests on five oxides.", "r²SCAN can choose the wrong magnetic order, or give one to a crystal that really has none."], "caution": "Some of these results are doubtful; see the notes after them.", "values": {"sites": {"Na1": {"Vzz_1e21_V_per_m2": -0.74, "asymmetry": 0.13, "Vzz_axis": "towards a neighbouring S", "isotope": "23Na", "quadrupole_coupling_size_MHz": 1.86, "highest_NQR_line_MHz": 0.93}, "Na2": {"Vzz_1e21_V_per_m2": 0.38, "asymmetry": 1.0, "isotope": "23Na", "quadrupole_coupling_size_MHz": 0.964, "highest_NQR_line_MHz": 0.556}, "Ce": {"Vzz_1e21_V_per_m2": null}, "Sc": {"Vzz_1e21_V_per_m2": 0.29, "asymmetry": 0.43, "isotope": "45Sc", "quadrupole_coupling_size_MHz": 1.52, "highest_NQR_line_MHz": 0.319}, "S1": {"Vzz_1e21_V_per_m2": -2.2, "asymmetry": 0.11, "isotope": "33S", "quadrupole_coupling_size_MHz": 3.69, "highest_NQR_line_MHz": 1.85}, "S2": {"Vzz_1e21_V_per_m2": -2.09, "asymmetry": 0.26, "isotope": "33S", "quadrupole_coupling_size_MHz": 3.5, "highest_NQR_line_MHz": 1.77}}}, "structure": {"cell": {"a": 6.757, "b": 11.711, "c": 6.971, "beta": 109.01}, "sites": [["Na", "2a", 0, 0, 0], ["Na", "4g", 0, 0.3359, 0], ["Ce", "2d", 0, 0.5, 0.5], ["Sc", "4h", 0, 0.1674, 0.5], ["S", "4i", 0.2191, 0, 0.7233], ["S", "8j", 0.2523, 0.3222, 0.7219]], "relaxed_in": "r²SCAN", "starting_structure": "a calculated one from the Alexandria database"}, "ground_state": {"method": "r²SCAN", "program": "dft", "energy_above_hull_meV_per_atom": 24, "magnetic_order": "ferromagnetic", "kind_of_order_is_decided_in_this_method": false}, "notes_on_the_results": {"notes": ["In 10²¹ V/m², Vzz comes out as +5.82 (asymmetry 0.10) at Ce. That isn't given as a value, since the f shell may be partly filled, and this calculation can't be relied on for which of its orbitals are filled.", "Where the asymmetry is near 1, Vzz's sign and axis say little.", "The remaining notes are on the crystal's structure and ground state.", "The magnetic order is undecided, since the lowest states are too close to rank with confidence."]}, "run_times": {"this_property": ["r²SCAN single point with electric field gradients (12 atoms, 160 k-points, spin-polarised): 27 s on 16 vCPUs (Intel Xeon)."]}}